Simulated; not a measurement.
{"formula": "NpRu2Si2", "space_group": "I4/mmm", "property": "plasma frequency and Fermi velocity", "method": {"name": "r²SCAN", "program": "The DFT code and BoltzTraP2 26.3.1", "known_error": "In our tests on 28 metals, its plasma frequencies missed the measured ones by 13% in the median and were mostly too high, most of all in the magnets Fe and FeSn, at 1.7 and 2.6 times the measured."}, "notes": ["BoltzTraP2 interpolated the bands from 511 irreducible k-points. The sums over the Fermi surface are at 300 K, without spin–orbit coupling. The plasma frequency is Drude's, unscreened. All electrons are taken to have one mean free path λ, which isn't calculated. Correlations that make electrons heavier are left out.", "In reality an actinide's 5f bands are much changed by spin–orbit coupling and by correlation, which are left out, so these figures are only a rough guide wherever those bands reach the Fermi level.", "These are the figures of the magnetic order that is given, and can change much with that order.", "The remaining notes are on the crystal's structure and ground state.", "A partly filled 5f shell has several states in r²SCAN, and a calculation can end in one that is up to 0.1 eV per atom above the lowest, with another gap and another ranking of the magnetic orders. In our tests, r²SCAN's volumes for metals with moments on uranium, plutonium or americium ran from 6% too small to 15% too large.", "The ground state's moments on neptunium are the spins alone, without the orbital moments that spin–orbit coupling brings. The real moments on neptunium, and their order, may be quite different, and in many such metals they vanish.", "DFT can miss strong correlation in the 5f bands of neptunium, so the real states at the Fermi level may be quite different.", "r²SCAN can give a metal moments that are too large, or that the real one lacks, and can choose the wrong order."], "values": {"plasma_frequency_eV": 3.48, "rms_fermi_velocity_1e5_m_per_s": 3.85, "resistivity_times_mean_free_path_1e-16_ohm_m2": 17.2, "lowest_plasma_frequency_eV": 2.78, "highest_plasma_frequency_eV": 4.57, "resistivity_times_mean_free_path_along_best_axis_1e-16_ohm_m2": 10.6, "resistivity_times_mean_free_path_along_worst_axis_1e-16_ohm_m2": 25.1}, "structure": {"cell": {"a": 4.18, "c": 9.624}, "sites": [["Np", "2a", 0, 0, 0], ["Ru", "4d", 0, 0.5, 0.25], ["Si", "4e", 0, 0, 0.3673]], "relaxed_in": "r²SCAN", "starting_structure": "a measured one from the Crystallography Open Database"}, "ground_state": {"method": "r²SCAN", "program": "dft", "energy_above_hull_meV_per_atom": 0, "magnetic_order": "antiferromagnetic"}, "notes_on_the_results": {"notes": ["The plasma frequency is 2.78 eV in the ab plane and 4.57 along c, with a root mean square of 3.48.", "The resistivity times λ is 25.1 × 10⁻¹⁶ Ω m² in the ab plane and 10.6 along c, with a harmonic mean of 17.2."]}, "run_times": {"this_property": ["r²SCAN single point with band energies, 5 runs (10 atoms, 576 k-points, spin-polarised): from 46 s (bands at 240 k-points) to 69 s (bands at 320 k-points) on 16 vCPUs (AMD EPYC), summing to 4.7 min.", "BoltzTraP2, band interpolation and Boltzmann transport, 3 runs (10 atoms, 14 bands): from 5 s (240 irreducible k-points) to 8 s (511 irreducible k-points) on 4 vCPUs (AMD EPYC), summing to 19 s.", "Together these used 76 vCPU-minutes."]}}